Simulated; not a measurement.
{"formula": "HfZrAg2Ge4", "space_group": "P4mm", "property": "Bader charges", "method": {"name": "r²SCAN, with Bader's analysis of the density", "program": "our DFT code", "known_error": "In our tests on over 100 crystals, our DFT code's and VASP's mean charges of an element differed by 0.01 e in the median, and by about 0.3 e at most, in perchlorates, where our DFT code's match a calculation with all the electrons."}, "notes": ["Sites are numbered by element in the order of the structure's list, and are given only where an element's atoms differ by 0.05 e or more.", "A Bader charge is not an oxidation state: in a salt it's usually smaller, and in an alloy it also counts how the atoms share the space.", "Our own script averages the atoms' charges, and gives any maximum of the density on a bond between two like atoms of a non-metal or metalloid to those atoms.", "Electrons between the atoms, as in an electride, count as an atom's unless the density has a maximum there.", "The values leave out spin–orbit coupling."], "values": {"mean_charges_e": {"Hf": 1.55, "Zr": 1.51, "Ag": -0.21, "Ge": -0.66}, "charges_of_unlike_sites_e": {"Ge1": -0.74, "Ge2": -0.77, "Ge3": -0.56}, "mean_basin_volumes_Å3": {"Hf": 14.6, "Zr": 14.7, "Ag": 17.2, "Ge": 19.9}}, "structure": {"cell": {"a": 3.853, "c": 9.641}, "sites": [["Hf", "1a", 0, 0, 0], ["Zr", "1b", 0.5, 0.5, 0.4472], ["Ag", "2c", 0.5, 0, 0.7254], ["Ge", "1a", 0, 0, 0.5213], ["Ge", "1b", 0.5, 0.5, 0.9296], ["Ge", "2c", 0.5, 0, 0.2223]], "relaxed_in": "r²SCAN", "starting_structure": "a calculated one from the Open Quantum Materials Database"}, "ground_state": {"method": "r²SCAN", "program": "our DFT code", "energy_above_hull_meV_per_atom": 79, "magnetic_order": "none"}, "run_times": {"this_property": ["Our DFT code, r²SCAN single point with Bader charges (8 atoms, 600 k-points): 47 s on 4 vCPUs (Intel Xeon)."]}}